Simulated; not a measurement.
{"series": "The ions of ethers, in the gas", "what_changes": "the molecule", "about": "These values are gathered from the members' own records, and the series may have further members that aren't given here. A pair of members is compared in the methods that have both. The methods disagree on it if two put it in opposite orders, each by more than any stated margin, and it's otherwise too close to tell if one is within that margin. Signs are counted likewise. A percentage is null where the mean size is within the margin. Agreement between methods doesn't show that they're right.", "quantities": [{"quantity": "the vertical ionisation energy, in eV", "methods_and_checks": ["Single points in PySCF, in a triple-zeta basis with diffuse functions (quadruple zeta for CCSD(T)), on ωB97X-D3(BJ) structures, with a shared spin–orbit shift and, unless the value is vertical, zero-point energy. A member may never have been made. The check that follows covers only the members that are marked as within it. On 58 measured vertical ionisation energies of main-group molecules (all closed-shell, and mostly halides, hydrides and organics), ωB97M-V is off by a mean of 0.14 eV (1.3%), which passes the limit of 3% that was set beforehand, as do its trends."], "members": [{"member": "Me2O (dimethyl ether)", "note": "It's within the check.", "ωB97M-V": 10.03, "PBE0-D3(BJ)": 9.89, "r²SCAN-D4": 9.78, "B2GP-PLYP-D3(BJ)": 10.12, "CCSD(T)": 10.2}, {"member": "c-C2H4O (ethylene oxide)", "note": "It's within the check.", "ωB97M-V": 10.62, "PBE0-D3(BJ)": 10.51, "r²SCAN-D4": 10.42, "B2GP-PLYP-D3(BJ)": 10.71, "CCSD(T)": 10.76}, {"member": "Et2O (diethyl ether)", "note": "It's within the check.", "ωB97M-V": 9.66, "PBE0-D3(BJ)": 9.49, "r²SCAN-D4": 9.35, "B2GP-PLYP-D3(BJ)": 9.78, "CCSD(T)": 9.86}, {"member": "THF (tetrahydrofuran)", "note": "It's within the check.", "ωB97M-V": 9.46, "PBE0-D3(BJ)": 9.3, "r²SCAN-D4": 9.15, "B2GP-PLYP-D3(BJ)": 9.57, "CCSD(T)": 9.64}, {"member": "dioxane (1,4-dioxane)", "note": "It's within the check.", "ωB97M-V": 9.32, "PBE0-D3(BJ)": 9.05, "r²SCAN-D4": 8.78, "B2GP-PLYP-D3(BJ)": 9.2, "CCSD(T)": 9.43}, {"member": "MeOCH2CH2OMe (1,2-dimethoxyethane)", "note": "It's within the check.", "ωB97M-V": 9.87, "PBE0-D3(BJ)": 9.33, "r²SCAN-D4": 8.93, "B2GP-PLYP-D3(BJ)": 9.65, "CCSD(T)": 10.02}], "agreement": {"margin": 0.05, "all methods": {"on_each_member's_sign": {"agree": 6, "disagree": 0}, "on_each_pair's_order": {"agree": 13, "disagree": 2}}, "PBE0-D3(BJ) against ωB97M-V": {"on_each_member's_sign": {"agree": 6, "disagree": 0}, "on_each_pair's_order": {"agree": 13, "disagree": 1, "too_close_to_tell": 1}, "mean_difference": -0.232, "mean_absolute_difference_as_percent_of_the_mean_size": 2.4, "mean_absolute_difference_in_changes_between_members_as_percent_of_their_mean_size": 30.3}, "r²SCAN-D4 against ωB97M-V": {"on_each_member's_sign": {"agree": 6, "disagree": 0}, "on_each_pair's_order": {"agree": 13, "disagree": 2}, "mean_difference": -0.425, "mean_absolute_difference_as_percent_of_the_mean_size": 4.3, "mean_absolute_difference_in_changes_between_members_as_percent_of_their_mean_size": 54.3}, "B2GP-PLYP-D3(BJ) against ωB97M-V": {"on_each_member's_sign": {"agree": 6, "disagree": 0}, "on_each_pair's_order": {"agree": 14, "disagree": 1}, "mean_difference": 0.0117, "mean_absolute_difference_as_percent_of_the_mean_size": 1.3, "mean_absolute_difference_in_changes_between_members_as_percent_of_their_mean_size": 28.4}, "CCSD(T) against ωB97M-V": {"on_each_member's_sign": {"agree": 6, "disagree": 0}, "on_each_pair's_order": {"agree": 15, "disagree": 0}, "mean_difference": 0.158, "mean_absolute_difference_as_percent_of_the_mean_size": 1.6, "mean_absolute_difference_in_changes_between_members_as_percent_of_their_mean_size": 7.0}}}, {"quantity": "the adiabatic ionisation energy, in eV", "methods_and_checks": ["Single points in PySCF, in a triple-zeta basis with diffuse functions (quadruple zeta for CCSD(T)), on ωB97X-D3(BJ) structures, with a shared spin–orbit shift and, unless the value is vertical, zero-point energy. A member may never have been made. Each ion has the lowest form that any start reached. Other isomers weren't searched for, and may lie lower. The check that follows covers only the members that are marked as within it. On 34 measured adiabatic ionisation energies of main-group molecules (mostly small hydrides, halides and alkyls, and none of Ga, In, Sn or Zn), ωB97M-V is off by a mean of 0.16 eV (1.6%), which passes the limit of 3% that was set beforehand, as do its trends."], "members": [{"member": "Me2O (dimethyl ether)", "note": "It's within the check.", "ωB97M-V": 9.73, "PBE0-D3(BJ)": 9.59, "r²SCAN-D4": 9.46, "B2GP-PLYP-D3(BJ)": 9.82, "CCSD(T)": 9.92}, {"member": "c-C2H4O (ethylene oxide)", "note": "It's within the check.", "ωB97M-V": 10.41, "PBE0-D3(BJ)": 10.32, "r²SCAN-D4": 10.21, "B2GP-PLYP-D3(BJ)": 10.48, "CCSD(T)": 10.52}, {"member": "Et2O (diethyl ether)", "note": "It's within the check.", "ωB97M-V": 9.34, "PBE0-D3(BJ)": 9.15, "r²SCAN-D4": 9.01, "B2GP-PLYP-D3(BJ)": 9.47, "CCSD(T)": 9.56}, {"member": "THF (tetrahydrofuran)", "note": "It's within the check.", "ωB97M-V": 9.22, "PBE0-D3(BJ)": 9.05, "r²SCAN-D4": 8.92, "B2GP-PLYP-D3(BJ)": 9.32, "CCSD(T)": 9.4}, {"member": "dioxane (1,4-dioxane)", "note": "It's within the check.", "ωB97M-V": 8.91, "PBE0-D3(BJ)": 8.7, "r²SCAN-D4": 8.5, "B2GP-PLYP-D3(BJ)": 8.83, "CCSD(T)": 9.04}, {"member": "MeOCH2CH2OMe (1,2-dimethoxyethane)", "note": "It's within the check.", "ωB97M-V": 8.88, "PBE0-D3(BJ)": 8.65, "r²SCAN-D4": 8.43, "B2GP-PLYP-D3(BJ)": 8.84, "CCSD(T)": 9.05}], "agreement": {"margin": 0.05, "all methods": {"on_each_member's_sign": {"agree": 6, "disagree": 0}, "on_each_pair's_order": {"agree": 14, "disagree": 0, "too_close_to_tell": 1}}, "PBE0-D3(BJ) against ωB97M-V": {"on_each_member's_sign": {"agree": 6, "disagree": 0}, "on_each_pair's_order": {"agree": 14, "disagree": 0, "too_close_to_tell": 1}, "mean_difference": -0.172, "mean_absolute_difference_as_percent_of_the_mean_size": 1.8, "mean_absolute_difference_in_changes_between_members_as_percent_of_their_mean_size": 9.1}, "r²SCAN-D4 against ωB97M-V": {"on_each_member's_sign": {"agree": 6, "disagree": 0}, "on_each_pair's_order": {"agree": 14, "disagree": 0, "too_close_to_tell": 1}, "mean_difference": -0.327, "mean_absolute_difference_as_percent_of_the_mean_size": 3.5, "mean_absolute_difference_in_changes_between_members_as_percent_of_their_mean_size": 16.6}, "B2GP-PLYP-D3(BJ) against ωB97M-V": {"on_each_member's_sign": {"agree": 6, "disagree": 0}, "on_each_pair's_order": {"agree": 14, "disagree": 0, "too_close_to_tell": 1}, "mean_difference": 0.045, "mean_absolute_difference_as_percent_of_the_mean_size": 0.9, "mean_absolute_difference_in_changes_between_members_as_percent_of_their_mean_size": 14.6}, "CCSD(T) against ωB97M-V": {"on_each_member's_sign": {"agree": 6, "disagree": 0}, "on_each_pair's_order": {"agree": 14, "disagree": 0, "too_close_to_tell": 1}, "mean_difference": 0.167, "mean_absolute_difference_as_percent_of_the_mean_size": 1.8, "mean_absolute_difference_in_changes_between_members_as_percent_of_their_mean_size": 7.2}}}, {"quantity": "the peak of the total cross section for ionisation by electrons, in Å²", "methods_and_checks": ["The binary-encounter-Bethe (BEB) model, on PySCF's Hartree–Fock orbitals with its threshold moved to DFT's ionisation energy, or on G₀W₀'s levels from ωB97X-D3(BJ). Both have core potentials beyond Ne. On 13 measured peak cross sections of main-group molecules (etchants, CO2 and halides of Si, Ga, Ge and Sn), BEB on Hartree–Fock's levels is off by a mean of 1.54 Å² (20.6%), and it misses the limits that were set beforehand (20% in values, 50% in their differences, and 85% of those with the right sign). On those 13, BEB on G₀W₀'s levels is off by 22.7%, and misses the limits too. On 7 more (alcohols, oxides of nitrogen and C2H2), which are too few to judge, the two are off by 12.5% and 20.6%, or 16.1% and 19.5% with a rough value for SiMe4."], "members": [{"member": "Me2O (dimethyl ether)", "BEB on Hartree–Fock's levels": 7.26, "BEB on G₀W₀'s levels": 7.85}, {"member": "c-C2H4O (ethylene oxide)", "BEB on Hartree–Fock's levels": 6.31, "BEB on G₀W₀'s levels": 6.79}, {"member": "Et2O (diethyl ether)", "BEB on Hartree–Fock's levels": 12.3, "BEB on G₀W₀'s levels": 13.6}, {"member": "THF (tetrahydrofuran)", "BEB on Hartree–Fock's levels": 11.4, "BEB on G₀W₀'s levels": 12.6}, {"member": "dioxane (1,4-dioxane)", "BEB on Hartree–Fock's levels": 12.4, "BEB on G₀W₀'s levels": 14.0}, {"member": "MeOCH2CH2OMe (1,2-dimethoxyethane)", "BEB on Hartree–Fock's levels": 13.4, "BEB on G₀W₀'s levels": 15.0}], "agreement": {"BEB on G₀W₀'s levels against BEB on Hartree–Fock's levels": {"on_each_member's_sign": {"agree": 6, "disagree": 0}, "on_each_pair's_order": {"agree": 15, "disagree": 0}, "mean_difference": 1.13, "mean_absolute_difference_as_percent_of_the_mean_size": 10.7, "mean_absolute_difference_in_changes_between_members_as_percent_of_their_mean_size": 16.9}}}, {"quantity": "the mean static electronic polarisability, in Å³", "methods_and_checks": ["ωB97M-V without its VV10 term, in PySCF, with all electrons in x2c-TZVPPall and diffuse functions. The polarisability is the electronic part alone, from the dipole in small static fields. The check that follows covers only the members that are marked as within it. On 16 measured polarisabilities (of hydrides, halides, three metallocenes and OsO4), ωB97M-V is off by a mean of 0.31 Å³ (3.6%), which passes the limit of 6% that was set beforehand, as do its trends."], "members": [{"member": "Me2O (dimethyl ether)", "note": "It's within the check.", "ωB97M-V": 5.02}, {"member": "c-C2H4O (ethylene oxide)", "note": "It's within the check.", "ωB97M-V": 4.25}, {"member": "Et2O (diethyl ether)", "note": "It's within the check.", "ωB97M-V": 8.86}, {"member": "THF (tetrahydrofuran)", "note": "It's within the check.", "ωB97M-V": 7.8}, {"member": "dioxane (1,4-dioxane)", "note": "It's within the check.", "ωB97M-V": 8.51}, {"member": "MeOCH2CH2OMe (1,2-dimethoxyethane)", "note": "It's within the check.", "ωB97M-V": 9.59}]}]}